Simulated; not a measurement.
{"formula": "Cs2LiNd(BO3)2", "space_group": "Pbcm", "property": "band gap under pressure", "method": {"name": "r²SCAN, from cells of slightly less and more volume with the shape and atoms relaxed, at 0 K", "program": "our DFT code", "known_error": "In our tests of r²SCAN on nine mostly stiff crystals without moments, the gap's dE/d ln V was on average 1.0 eV from the measured one and its dE/dP 7 meV per GPa, though a soft crystal's error per GPa can be many times that; none of those tests used our PAW files with 4f in the core."}, "notes": ["The remaining notes are on the crystal's structure and ground state.", "Nd is calculated as trivalent, with its 4f electrons held in the core, so their moment and levels are left out. Its PAW file is pslibrary's, regenerated with an added f projector that was set by agreement with VASP.", "The gap in r²SCAN is usually too narrow, but the 4f levels that are left out, above all Pr's and Tb's, can really lie inside a wide gap, and make the real one narrower still."], "caution": "Some of these results are doubtful; see the notes after them.", "values": {"gap_slope_with_pressure_meV_per_GPa": null, "gap_slope_with_log_volume_eV": null, "least_direct_gap_slope_with_log_volume_eV": null, "hydrostatic_bulk_modulus_GPa": 57.8}, "structure": {"cell": {"a": 7.223, "b": 9.976, "c": 10.338}, "sites": [["Cs", "8e", 0.2243, 0.0771, 0.0531], ["Li", "4d", 0.0519, 0.3381, 0.25], ["Nd", "4d", 0.3585, 0.7254, 0.25], ["B", "4c", 0.8084, 0.25, 0], ["B", "4d", 0.343, 0.4316, 0.25], ["O", "4c", 0.6158, 0.25, 0], ["O", "4d", 0.1892, 0.5134, 0.25], ["O", "4d", 0.3201, 0.294, 0.25], ["O", "4d", 0.4834, 0.9883, 0.25], ["O", "8e", 0.1018, 0.7118, 0.6112]], "relaxed_in": "r²SCAN", "starting_structure": "a measured one from the Crystallography Open Database"}, "ground_state": {"method": "r²SCAN", "program": "our DFT code", "energy_above_hull_meV_per_atom": 0, "band_gap_eV": 5.34, "magnetic_order_without_4f_moments": "none"}, "notes_on_the_results": {"notes": ["With 2% less and more volume (steps of 0.02 in ln V), and the shape and atoms relaxed, the pressure changes by +1.22 and −1.10 GPa, which is a bulk modulus of 57.8 GPa. Each 1% of volume changes a by 0.37%, b by 0.37% and c by 0.26%.", "The r²SCAN gap changes by +36 meV when squeezed and by −70 meV when stretched. Those make no single slope. The squeezed side alone gives a dE/d ln V of −1.80 eV and the stretched side −3.49, and neither counts as a result.", "The least direct gap changes by +36 meV when squeezed and by −70 meV when stretched. Those make no single slope. The squeezed side alone gives a dE/d ln V of −1.80 eV and the stretched side −3.49, and neither counts as a result."]}, "run_times": {"this_property": ["Our DFT code, r²SCAN relaxation in a fixed cell, 6 runs (48 atoms, 54 k-points): from 25 s (4 steps) to 63 s (5 steps) on 16 vCPUs, summing to 4.4 min.", "Our DFT code, r²SCAN single point with band energies, 3 runs (48 atoms, 16 k-points, bands at 19 k-points): 23 to 41 s each on 16 vCPUs (Intel Xeon), summing to 87 s.", "Together these used 94 vCPU-minutes."]}}